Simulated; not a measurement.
{"formula": "CeTcMnSi2", "space_group": "I-4m2", "property": "orbital make-up of the electronic states", "method": {"name": "r²SCAN, with Löwdin's projections of the states", "program": "our DFT code", "known_error": "In our tests on 61 crystals, our DFT code and VASP agreed within 0.05 eV on a centre and 1 point on a share nine times in ten, but another choice of orbitals often changes a share by 10 to 60% of itself, and typically moves a centre by 0.1 eV, or by 0.3 for an early metal's d and 0.7 for a metal's p."}, "notes": ["Our DFT code projects the states on free atoms' orbitals, made orthogonal by Löwdin's method, and our own script averages over energy, so counts and shares are approximate.", "A shell's centre is the mean energy of the middle 80% of its filled states, over all its element's atoms, and its marks are the means around their 10% and 90% points. Its count includes its share of the bonds, so a formally empty shell has one too.", "Energies are from the Fermi level, and states are counted down to −12 eV, or −17 for Ce 5d and Si 3p. A shell may have gaps between its marks, so its centre is a mean and needn't be a level. Weight in a distant band can pull a mark far out, and the centre too.", "Densities of states are of both spins, and are converged to about 5%, except beside narrow peaks and in dips. Those at the Fermi level are averaged over about 0.1 eV, so beside a steep edge they take in its tail.", "The rest of the states lies in shells that aren't named, such as most elements' outer s, or in no orbital, as between the atoms. Most metals' empty p shells aren't projected on, so their neighbours' counts and shares take in part of that weight.", "The d shell of Ce is wide enough to take in part of the neighbours' states, so its weight in the filled states and at the Fermi level can be too high.", "These states are calculated without spin–orbit coupling, which would split Ce 4f.", "The remaining notes are on the crystal's structure and ground state.", "r²SCAN leaves the 4f electron of trivalent Ce at the Fermi level, which can make an insulator a metal. A partly filled 4f shell has several states in r²SCAN, and a calculation can end in one that is up to 0.1 eV per atom above the lowest.", "r²SCAN can give a metal moments that are too large, or that the real one lacks, and can choose the wrong order."], "structure": {"cell": {"a": 4.054, "c": 10.505}, "sites": [["Ce", "2a", 0, 0, 0], ["Tc", "2c", 0, 0.5, 0.25], ["Mn", "2d", 0, 0.5, 0.75], ["Si", "4e", 0, 0, 0.3793]], "relaxed_in": "r²SCAN", "starting_structure": "a calculated one from the Alexandria database"}, "values": {"filled_shells": {"Ce 5d": {"electrons_per_atom": 2.5, "centre_eV": -2.51, "lower_mark_eV": -7.4, "upper_mark_eV": -0.3}, "Ce 4f": {"electrons_per_atom": 1.0, "centre_eV": -0.53, "lower_mark_eV": -2.4, "upper_mark_eV": -0.1}, "Tc 4d": {"electrons_per_atom": 6.3, "centre_eV": -2.1, "lower_mark_eV": -4.6, "upper_mark_eV": -0.5}, "Mn 3d": {"electrons_per_atom": 5.7, "centre_eV": -2.59, "lower_mark_eV": -4.2, "upper_mark_eV": -0.8}, "Si 3p": {"electrons_per_atom": 2.9, "centre_eV": -3.07, "lower_mark_eV": -5.4, "upper_mark_eV": -1.0}}, "states_at_the_fermi_level_per_eV_per_atom": 0.59, "mean_states_per_eV_per_atom_in_ranges_from_the_fermi_level": {"−1.5 to 0 eV": 0.87, "−0.3 to 0 eV": 1.01, "0 to 0.3 eV": 0.68, "0 to 1.5 eV": 2.03}, "shares_at_the_fermi_level_percent": {"Ce 4f": 33, "Tc 4d": 30, "Ce 5d": 12, "Mn 3d": 10, "Si 3p": 7, "the rest": 8}, "states_at_the_fermi_level_per_eV_per_atom_of_its_element": {"Ce 5d": 0.36, "Ce 4f": 0.97, "Tc 4d": 0.87, "Mn 3d": 0.3, "Si 3p": 0.1}}, "ground_state": {"method": "r²SCAN", "program": "our DFT code", "energy_above_hull_meV_per_atom": 0, "magnetic_order": "ferromagnetic"}, "notes_on_the_results": {"notes": ["Within 1.5 eV of the Fermi level the density of states, per eV and atom and averaged over about 0.1 eV, is highest (4.50) at +1.15 eV. It stays above half of that from +0.93 to +1.33 eV. Within 1.5 eV of the Fermi level it is lowest (0.53) at −1.35 eV."]}, "run_times": {"this_property": ["Our DFT code, r²SCAN single point with density of states (5 atoms, 9×9×9 k-mesh, 17×17×17 k-mesh for the density of states, spin-polarised): 49 s on 16 vCPUs (Intel Xeon)."]}}